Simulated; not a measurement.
{"formula": "ZnIn2Te4", "space_group": "I-4", "property": "the gap and the moments in a hybrid functional", "method": {"name": "a hybrid functional, starting from the crystal as relaxed in r²SCAN+rVV10", "program": "dft", "settings": {"hybrid": "PBE0"}, "run_in": "PBE0", "as_run": ["The DFT code calculated the crystal as relaxed in r²SCAN+rVV10, with no atom moved, in PBE0, which has 25% exact exchange at every range, with the rest of exchange and correlation from PBE."], "in_general": "Bands and any moments are made self-consistent in the hybrid from the ground state's magnetic order, with atoms held and without spin–orbit coupling. The less a crystal screens, the more exact exchange it needs. In our tests against 125 nonmagnetic solids' measured gaps, HSE06 was mostly nearer where PBE0 gave under 5 eV, which averaged 0.5 too wide. PBE0 was nearer above. Beyond 6.5 eV both fell short. The DFT code gives the levels and the moments, and our own scripts find the band edges among them.", "caveats": ["Spin–orbit coupling, which is left out, may narrow this gap. In our tests on 257 tellurides, pooled over methods from PBE and r²SCAN to hybrids and G₀W₀, it took 0.2 eV off the gap in the median, and up to 0.6."]}, "notes": ["The DFT code calculated the crystal as relaxed in r²SCAN+rVV10, with no atom moved, in PBE0, which has 25% exact exchange at every range, with the rest of exchange and correlation from PBE."], "structure": {"cell": {"a": 6.157, "c": 12.335}, "sites": [["Zn", "2a", 0, 0, 0], ["In", "2b", 0, 0, 0.5], ["In", "2c", 0, 0.5, 0.25], ["Te", "8g", 0.2134, 0.2648, 0.8676]], "relaxed_in": "r²SCAN+rVV10", "starting_structure": "a calculated one from the Materials Project"}, "values": {"band_gap_by_PBE0_in_eV": 2.33}, "notes_on_the_results": {"notes": ["Band gap (PBE0): 2.33 eV, direct, at Γ. Spin–orbit coupling, which is left out, may narrow this gap. In our tests on 257 tellurides, pooled over methods from PBE and r²SCAN to hybrids and G₀W₀, it took 0.2 eV off the gap in the median, and up to 0.6. r²SCAN+rVV10's own gap is 1.37 eV, and direct."]}, "run_times": {"this_calculation": ["PBE0 single point with band energies (7 atoms, 75 k-points, bands at 3 k-points): 27 s on 16 vCPUs (AMD EPYC)."]}}